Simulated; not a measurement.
{"formula": "CsYTe3O8", "space_group": "R-3", "property": "relaxed structure and ground state", "method": {"name": "PBE0", "program": "dft", "in_general": "The crystal is relaxed with density functional theory in a plane-wave PAW code, using PBE0, a hybrid functional with a quarter of exact exchange, with spin. DFT starts from a learned potential's guess (PET-MAD or PET-OMat) where that lies near the starting structure, and from the starting structure too where the guess goes far. A few collinear magnetic orders are tried wherever a moment survives, and the relaxation keeps the starting symmetry unless such an order lowers it. All this is at 0 K, for perfectly ordered crystals, without zero-point energy, spin–orbit coupling, a Hubbard U or long-range dispersion forces. Here r²SCAN relaxes each crystal first and searches its magnetic orders. PBE0 then relaxes it again on a coarser k-mesh, and its energy is corrected to the usual mesh by the change that r²SCAN shows between the two. In HSE06, where we tested it, that leaves an error of about 2 meV per atom in an insulator, and up to 20 in a metal. Where both functionals give a crystal no moments and a gap of over 0.15 eV, and r²SCAN shows that the coarser mesh displaces its structure, that is corrected in the same way."}, "values": {"volume_Å3_per_atom": 17.44, "density_g_per_cm3": 5.37, "formation_energy_eV_per_atom": -1.695, "band_gap_eV": 5.45, "least_direct_gap_eV": 5.52, "magnetic_order": "none"}, "structure": {"cell": {"a": 7.333, "c": 29.21}, "sites": [["Cs", "6c", 0, 0, 0.1425], ["Y", "3a", 0, 0, 0], ["Y", "3b", 0, 0, 0.5], ["Te", "18f", 0.0006, 0.495, 0.9398], ["O", "6c", 0, 0, 0.2616], ["O", "6c", 0, 0, 0.3843], ["O", "18f", 0.0062, 0.2486, 0.9517], ["O", "18f", 0.0408, 0.5278, 0.1227]], "relaxed_in": "PBE0", "starting_structure": "a measured one from the Crystallography Open Database", "before_relaxation": {"space_group": "R-3", "cell": {"a": 7.377, "c": 28.933}, "sites": [["Cs", "6c", 0, 0, 0.1426], ["Y", "3a", 0, 0, 0], ["Y", "3b", 0, 0, 0.5], ["Te", "18f", 0.0017, 0.4951, 0.94], ["O", "6c", 0, 0, 0.2593], ["O", "6c", 0, 0, 0.3819], ["O", "18f", 0.0063, 0.2477, 0.9513], ["O", "18f", 0.0424, 0.5274, 0.1228]]}}, "measured": ["Measured at 298 K: a = 7.377 Å and c = 28.933 Å (Kim et al., Inorganic Chemistry, 2014; COD 4341956). The relaxed volume is 0.2% smaller. In the measured cell, the relaxed fractional coordinates put every atom within 0.07 Å of its measured place."], "notes_on_the_results": {"notes": ["Relaxed CsYTe₃O₈: space group R-3, 26 atoms in the primitive cell, 17.44 Å³ per atom, 5.37 g/cm³", "Neighbours: Cs has 13 O at 3.10 to 3.77 Å. Y1 has 6 O at 2.29 Å [YO₆ octahedron, angles 86 to 94°]. Y2 has 6 O at 2.26 Å [YO₆ octahedron]. Te has 4 O (1 at 1.84, 1 at 1.86 and 2 at 2.14 Å, the nearest two 100° apart). O1 has 3 Te at 2.14 Å and 1 Cs at 3.48 Å. O2 has 3 Te at 2.14 Å. O3 has 1 Te at 1.86 Å, 1 Y at 2.29 Å and 1 Cs at 3.29 Å. O4 has 1 Te at 1.84 Å, 1 Y at 2.26 Å and 3 Cs (1 at 3.10, 1 at 3.67 and 1 at 3.77 Å).", "Formation energy: −1.695 eV per atom, from bcc Cs (space group Im-3m), hcp Y (space group P6_3/mmc, ferromagnetic in the lowest state that our search found in PBE0, unlike the real metal), trigonal Te (space group P3_121) and O₂ molecules.", "Magnetism: no moments.", "r²SCAN had relaxed the crystal to 17.44 Å³ per atom.", "Band gap (PBE0): 5.45 eV, indirect, from a point near k = (0, 0.36, 0.5) to a point near k = (0.65, −0.3, 0.49). The least direct gap is 5.52 eV, at a point near k = (0.43, −0.14, 0.25). On this structure r²SCAN's gap is 3.90 eV, and its least direct gap is 3.96 eV. Here k is in the reciprocal axes of the conventional cell."]}, "run_times": {"this_calculation": ["r²SCAN single point, 2 runs (26 atoms): 4 s (16 k-points) and 13 s (25 k-points, spin-polarised) on 4 vCPUs (AMD EPYC).", "r²SCAN single point, 2 runs (26 atoms, 81 k-points): 7 to 9 s each on 16 vCPUs (AMD EPYC).", "r²SCAN relaxation (26 atoms, 25 k-points, 6 steps): 6 s on 16 vCPUs (AMD EPYC).", "PBE0 relaxation (26 atoms, 16 k-points, 7 steps): 88 s on 16 vCPUs (AMD EPYC).", "r²SCAN single point with band energies, 3 runs (26 atoms, 25 k-points): from 7 s (bands at 30 k-points) to 25 s (bands at 52 k-points) on 16 vCPUs, summing to 41 s.", "PBE0 single point with band energies (26 atoms, 16 k-points, bands at 3 k-points): 25 s on 16 vCPUs (AMD EPYC).", "Together these used 48 vCPU-minutes."]}}